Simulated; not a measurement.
{"formula": "Ca3ZnAl4O10", "space_group": "Pca2_1", "property": "piezoelectric response", "method": {"name": "r²SCAN, from the Berry phases and stresses of strained cells, the Born charges and the vibrations at Γ, at 0 K", "program": "dft", "known_error": "In our tests of r²SCAN on three crystals like wurtzite, d₃₃ was 2 to 20% from the measured one, and a soft crystal's coefficients, or those whose electrons' and atoms' parts largely cancel, can be much further off."}, "notes": ["The coefficients are the independent ones of one domain, in Voigt's notation, with x along a and y in the plane of a and b. e is for a held strain, and d for a free crystal. Both change sign in the inverted crystal.", "The remaining notes are on the crystal's structure and ground state.", "The gap in r²SCAN is typically 20 to 30% too narrow, by our tests."], "values": {"largest_longitudinal_e_C_per_m2": 0.13, "largest_longitudinal_d_pC_per_N": 0.8, "largest_shear_d_pC_per_N": 1.5, "size_of_hydrostatic_d_pC_per_N": 0.7, "largest_longitudinal_g_mV_m_per_N": 9.0, "largest_thickness_coupling_k2_percent": 0.1, "largest_shear_thickness_coupling_k2_percent": 0.2, "largest_clamped_film_e31f_C_per_m2": 0.14, "largest_harvesting_figure_GPa": 0.22, "e_C_per_m2": {"e15": -0.09, "e24": -0.06, "e31": -0.14, "e32": -0.07, "e33": -0.02}, "d_pC_per_N": {"d15": -1.5, "d24": -0.9, "d31": -0.7, "d32": -0.3, "d33": 0.2}, "elastic_constants_GPa": {"C11": 213, "C12": 57.1, "C13": 66.1, "C22": 189, "C23": 62.0, "C33": 174, "C44": 61.6, "C55": 59.2, "C66": 50.1}}, "structure": {"cell": {"a": 16.749, "b": 5.124, "c": 10.688}, "sites": [["Ca", "4a", 0.1059, 0.2094, 0], ["Ca", "4a", 0.1096, 0.2089, 0.3517], ["Ca", "4a", 0.2087, 0.2294, 0.6612], ["Zn", "4a", 0.0797, 0.6485, 0.5221], ["Al", "4a", 0.0302, 0.1361, 0.6748], ["Al", "4a", 0.0754, 0.6338, 0.8207], ["Al", "4a", 0.1646, 0.764, 0.1718], ["Al", "4a", 0.248, 0.7038, 0.9209], ["O", "4a", 0.0045, 0.5098, 0.9235], ["O", "4a", 0.0579, 0.4666, 0.6806], ["O", "4a", 0.0716, 0.9293, 0.1721], ["O", "4a", 0.0719, 0.9749, 0.8078], ["O", "4a", 0.0851, 0.0151, 0.5471], ["O", "4a", 0.1656, 0.4272, 0.1715], ["O", "4a", 0.1697, 0.5087, 0.8622], ["O", "4a", 0.181, 0.4854, 0.4799], ["O", "4a", 0.212, 0.9115, 0.0408], ["O", "4a", 0.2143, 0.9076, 0.301]], "relaxed_in": "r²SCAN", "starting_structure": "a calculated one from the Materials Project"}, "ground_state": {"method": "r²SCAN", "program": "dft", "energy_above_hull_meV_per_atom": 9, "magnetic_order": "none"}, "notes_on_the_results": {"notes": ["The longitudinal e is largest in size along (x, y, z) = (0.80, 0.00, 0.59), at −0.13 C/m². Of that, +0.02 comes from the electrons with the atoms held, and −0.15 from the atoms' shifts, to which the vibration at 161 cm⁻¹ (51% Ca, 25% O and 18% Zn, by kinetic energy) gives −0.08.", "A plate's most nearly longitudinal thickness vibration has a coupling k² of up to 0.1%, with the plate's normal along (x, y, z) = (0.77, 0.00, 0.64). Along it, the static permittivity with the cell held is 10.0, and the stiffness against stretching is 193 GPa. A shear thickness vibration's k² is up to 0.2%, with the normal along a. Its motion is along (x, y, z) = (0.00, 0.00, 1.00), with an e of 0.09 C/m² in size and a stiffness at zero field of 59.2 GPa. The static permittivity along that normal is 10.5.", "In a film that its substrate holds in the plane, the transverse coefficient e₃₁,f, which is the charge on its faces for a stretch in the plane, is up to 0.14 C/m² in size, with the film's normal along c. With that normal, e₃₁,f is −0.14 C/m² for a stretch along (x, y, z) = (1.00, 0.00, 0.00), against −0.07 for one across that. Of the −0.14, +0.02 comes from the electrons with the atoms held, and −0.16 from the atoms' shifts. The harvesting figure e₃₁,f²/ε is up to 0.22 GPa, with the normal along c, where the film's relative permittivity is 9.4.", "In size, the largest longitudinal d is 0.8 pC/N, along (x, y, z) = (0.84, 0.00, 0.55). The largest voltage coefficient g of a plate with electrodes on its faces, which is d over the free crystal's permittivity, both along its normal, is 9.0 mV m/N, along (x, y, z) = (0.83, 0.00, 0.56). The largest shear coefficient of any cut is 1.5 pC/N in size, with the field along a, and the shear in a plane that contains the field. The hydrostatic coefficient, which is the polarisation that an equal pressure on all sides gives, is 0.7 pC/N in size. For a field along the polar axis, in whichever sense gives the larger result, the least of the three principal strain coefficients is −0.2 pC/N. That is no further from zero than its error of 0.8 pC/N, so its sign isn't settled."]}, "run_times": {"this_property": ["r²SCAN DFPT Γ-point phonons, permittivity and Born charges with their ground state (72 atoms, 12 k-points, further k-points of its own for the field's response): 17 min on 16 vCPUs (Intel Xeon).", "r²SCAN single point with Berry-phase polarisation, 7 runs (72 atoms, 30 k-points): 20 to 73 s each on 16 vCPUs, summing to 4.5 min.", "Together these used 5.6 vCPU-hours."]}}